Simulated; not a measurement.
{"material": "amorphous La₆₈Sc₃₂ oxide", "family": "amorphous high-κ oxides", "design": {"base": "La", "second": "Sc", "second_percent": 32, "third": null, "third_percent": 0, "fourth": null, "fourth_percent": 0, "nitrogen": 0}, "nominal_atomic_percent": {"La": 27.2, "O": 60.0, "Sc": 12.8}, "method": "One cell of this glass, which learned potentials quenched from the melt and DFT then relaxed. One cell's values scatter about the glass's. Springs kept the hot anions from pairing. So fast a quench leaves more disorder than a real glass has, and the composition may really crystallise or unmix. VASP then calculated the cells in r²SCAN+rVV10 at one k-point, without spin. A cell counts as relaxed if no force is over 0.15 eV/Å. A learned potential proposes how the ions follow a strain or a field, and directions in which it slides are pinned. That can leave one cell's modulus a fifth too high. The moduli are Voigt's averages, an upper bound. Neighbours are counted within 1.32 times the cation's usual distance to its three nearest anions, and their means are over the cations. The mean bond length averages each kind of bond's median. The formation energy is from the elements' crystals and molecules, whose runs had their own cutoff and k-meshes, with no correction. The electrons' responses are plain r²SCAN's. The spectrum is of independent electrons on a finer mesh, with the empty bands raised by HSE06's shift. Tauc's line is fitted where α is 30,000 to 200,000 per cm, and no gap is given where it ends well below the cells' lowest transitions. The index is at 633 nm, from ε∞ in a finite field, with that spectrum's dispersion.", "check_against_measurements": {"summary": "Against measurements on dense films and bulk glasses of oxides and oxynitrides, this method's mean error, and its root-mean-square error in a change, were: density 1% low and 5% (45 cases); Young's modulus 18% low and 21% (29 cases); index 1% high and 3% (34 cases); dielectric constant κ 3% low and 37% (76 cases); Tauc gap 13% low and 23% (31 cases, and 1 with no value). Over amorphous materials of all sorts, they were 1% high and 2% for 50 bond lengths, and 1% high and 13% for 53 coordination numbers. No formation energy or thermal conductivity was compared.", "properties": {"density": {"bar": "met", "least_change_taken_as_resolved": "12%"}, "Young's modulus": {"bar": "missed, with an error in a change of 21% (23% among films), against a bar of 11% and 64% for predicting no change", "least_change_taken_as_resolved": "26%"}, "refractive index": {"bar": "missed, with an error in a change of 4.1% among films, against a bar of 3.5% and 19% for predicting no change", "least_change_taken_as_resolved": "7%"}, "dielectric constant κ": {"bar": "missed, with an error in a change of 37% (45% among films), against a bar of 15% and 90% for predicting no change", "least_change_taken_as_resolved": "57%"}, "Tauc gap": {"bar": "missed, with an error in a change of 23%, against a bar of 9% and 39% for predicting no change", "least_change_taken_as_resolved": "26%"}, "mean bond length": {"bar": "missed, with an error in a change of 2.7% among films, against a bar of 2% and 22% for predicting no change", "least_change_taken_as_resolved": "4%"}, "mean coordination number": {"bar": "missed, with an error in a change of 13% (15% among films), against a bar of 10% and 69% for predicting no change", "least_change_taken_as_resolved": "17%"}}}, "known_limit": "In the comparison with measurements, five of nine films with much La or Zr had a calculated κ of 1.6 to 1.8 times the measured one, though two of LaLuO₃ had a third too little. So a rise in κ that comes from adding either may not be real.", "atoms_in_the_cell": {"La": 27, "O": 60, "Sc": 13}, "density_g_per_cm3": 5.802, "youngs_modulus_gpa": 102.563, "mean_coordination": 6.525, "mean_bond_length_angstrom": 2.381, "formation_energy_ev_per_atom": -3.729, "bulk_modulus_gpa": 94.868, "shear_modulus_gpa": 38.855, "failures": [], "structure_from_the_learned_potential": {"cubic_cell_side_angstrom": 11.496, "positions_angstrom": {"La": [[10.815, 10.251, 9.001], [1.82, 4.674, 11.484], [8.387, 0.684, 0.103], [1.668, 8.724, 2.427], [1.116, 8.116, 6.269], [2.933, 5.592, 3.475], [6.302, 5.404, 8.889], [5.518, 3.47, 0.744], [6.826, 6.135, 2.578], [10.179, 6.797, 3.564], [8.22, 2.562, 8.013], [7.744, 8.17, 10.928], [9.204, 5.029, 11.434], [5.396, 7.743, 5.472], [8.157, 9.625, 2.839], [8.672, 2.523, 3.324], [11.152, 11.134, 4.528], [4.798, 3.225, 5.774], [11.411, 2.027, 1.614], [2.16, 11.419, 11.324], [0.029, 2.282, 9.497], [3.879, 2.66, 9.427], [4.029, 8.803, 8.661], [2.602, 1.983, 3.201], [4.369, 6.957, 0.196], [10.334, 6.01, 8.198], [0.338, 3.6, 5.773]], "O": [[4.38, 1.339, 0.07], [0.206, 1.917, 7.226], [5.675, 5.561, 4.722], [1.312, 0.177, 9.168], [4.736, 2.631, 3.145], [8.665, 10.239, 5.286], [1.585, 9.624, 4.518], [6.728, 0.741, 7.325], [10.299, 7.504, 6.013], [0.661, 9.393, 11.441], [1.02, 6.906, 3.914], [5.659, 7.561, 9.774], [9.584, 0.26, 2.329], [10.814, 0.487, 11.252], [2.654, 3.727, 4.915], [9.017, 9.829, 0.458], [2.062, 6.908, 0.924], [9.509, 2.941, 0.957], [6.452, 3.123, 9.629], [11.389, 5.897, 10.661], [1.001, 11.398, 2.034], [3.142, 10.343, 6.848], [3.457, 1.68, 7.402], [10.695, 9.157, 2.883], [4.077, 4.681, 10.726], [2.715, 7.015, 9.685], [3.929, 9.608, 0.406], [6.842, 3.914, 6.736], [6.018, 9.781, 4.098], [6.934, 10.488, 10.318], [4.857, 0.549, 5.321], [7.044, 2.017, 1.694], [1.871, 0.728, 5.054], [9.007, 6.866, 1.527], [4.572, 5.39, 1.904], [11.008, 2.15, 4.016], [8.786, 9.185, 8.236], [6.01, 9.724, 7.09], [8.507, 4.841, 3.742], [9.581, 4.472, 6.457], [1.6, 2.229, 11.378], [8.47, 6.361, 9.617], [0.984, 5.669, 6.974], [7.26, 1.048, 4.236], [0.222, 8.093, 8.736], [9.753, 3.767, 9.348], [4.343, 11.116, 9.349], [0.169, 10.472, 6.805], [6.848, 5.372, 0.256], [1.798, 3.935, 9.15], [8.99, 0.51, 9.058], [3.84, 11.241, 2.883], [3.879, 8.054, 3.331], [1.571, 3.92, 2.229], [3.476, 7.321, 6.91], [6.336, 10.939, 1.547], [7.301, 6.832, 6.855], [4.275, 4.494, 7.785], [7.981, 7.618, 4.309], [6.302, 8.162, 1.462]], "Sc": [[7.792, 5.273, 5.663], [7.501, 10.683, 8.456], [6.795, 11.101, 5.506], [0.964, 7.58, 10.56], [5.239, 11.052, 11.215], [2.627, 5.577, 8.12], [4.951, 9.503, 2.328], [8.593, 8.425, 6.29], [5.735, 0.881, 2.937], [4.705, 0.116, 7.368], [1.649, 0.422, 7.155], [10.787, 10.398, 1.157], [3.251, 10.783, 4.805]]}}, "structure_relaxed_by_dft": {"cubic_cell_side_angstrom": 11.486, "positions_angstrom": {"La": [[10.805, 10.237, 9.007], [1.817, 4.664, 0.008], [8.38, 0.689, 0.097], [1.666, 8.704, 2.428], [1.118, 8.105, 6.268], [2.954, 5.57, 3.506], [6.276, 5.386, 8.895], [5.506, 3.476, 0.742], [6.818, 6.153, 2.573], [10.169, 6.79, 3.58], [8.209, 2.562, 8.012], [7.736, 8.169, 10.903], [9.174, 5.022, 11.412], [5.398, 7.751, 5.47], [8.152, 9.627, 2.831], [8.68, 2.515, 3.318], [11.133, 11.115, 4.534], [4.804, 3.182, 5.783], [11.421, 2.015, 1.621], [2.157, 11.396, 11.314], [0.019, 2.275, 9.491], [3.837, 2.626, 9.416], [4.012, 8.793, 8.656], [2.6, 1.97, 3.215], [4.367, 6.964, 0.19], [10.318, 6.016, 8.191], [0.338, 3.614, 5.771]], "O": [[4.401, 1.341, 0.079], [0.195, 1.908, 7.212], [5.666, 5.568, 4.72], [1.337, 0.188, 9.153], [4.728, 2.636, 3.139], [8.668, 10.251, 5.281], [1.579, 9.613, 4.514], [6.709, 0.753, 7.323], [10.278, 7.514, 6.001], [0.665, 9.382, 11.418], [1.019, 6.878, 3.921], [5.65, 7.565, 9.752], [9.561, 0.248, 2.322], [10.832, 0.47, 11.242], [2.652, 3.716, 4.938], [9.028, 9.824, 0.414], [2.058, 6.909, 0.905], [9.536, 2.936, 0.921], [6.501, 3.112, 9.653], [11.365, 5.893, 10.668], [0.989, 11.378, 2.04], [3.15, 10.3, 6.829], [3.454, 1.658, 7.386], [10.668, 9.142, 2.882], [4.071, 4.674, 10.7], [2.706, 6.999, 9.666], [3.921, 9.596, 0.413], [6.837, 3.899, 6.717], [6.01, 9.803, 4.09], [6.923, 10.506, 10.298], [4.844, 0.533, 5.317], [7.049, 2.031, 1.687], [1.878, 0.705, 5.05], [8.993, 6.879, 1.53], [4.552, 5.385, 1.898], [11.001, 2.137, 4.023], [8.782, 9.174, 8.25], [6.028, 9.718, 7.064], [8.491, 4.827, 3.718], [9.572, 4.481, 6.426], [1.624, 2.224, 11.379], [8.458, 6.351, 9.594], [0.978, 5.664, 6.975], [7.232, 1.101, 4.259], [0.226, 8.083, 8.73], [9.754, 3.769, 9.337], [4.318, 11.102, 9.345], [0.168, 10.461, 6.809], [6.824, 5.413, 0.242], [1.789, 3.93, 9.149], [8.992, 0.516, 9.047], [3.842, 11.238, 2.873], [3.885, 8.073, 3.344], [1.564, 3.918, 2.243], [3.476, 7.297, 6.902], [6.341, 10.939, 1.535], [7.303, 6.823, 6.852], [4.275, 4.461, 7.783], [7.952, 7.626, 4.32], [6.294, 8.178, 1.462]], "Sc": [[7.774, 5.269, 5.654], [7.505, 10.685, 8.448], [6.791, 11.113, 5.5], [0.962, 7.561, 10.557], [5.233, 11.043, 11.204], [2.634, 5.563, 8.109], [4.945, 9.509, 2.326], [8.578, 8.432, 6.297], [5.733, 0.896, 2.925], [4.697, 0.097, 7.363], [1.639, 0.424, 7.143], [10.782, 10.375, 1.146], [3.254, 10.742, 4.797]]}}, "run_times": ["melt and quench on the learned potential PET-MAD-S 1.6 (with VASP's single points, to correct its pressure), 6 runs (100 atoms): 9,078 to 9,155 s each on 4 vCPUs (AMD EPYC).", "r²SCAN+rVV10 relaxation in VASP, 6 runs (100 atoms): 583 to 3,527 s each on 16 vCPUs (AMD EPYC, Intel Xeon).", "r²SCAN response to a field in VASP, 4 runs (100 atoms): 3,567 to 6,084 s each on 16 vCPUs (AMD EPYC, Intel Xeon).", "r²SCAN+rVV10 force constants in VASP, 4 runs (100 atoms): 1,132 to 1,529 s each on 16 vCPUs (AMD EPYC, Intel Xeon).", "r²SCAN+rVV10 elastic constants in VASP, 6 runs (100 atoms): 1,807 to 3,205 s each on 16 vCPUs (AMD EPYC, Intel Xeon).", "HSE06 levels in VASP, 4 runs (100 atoms): 551 to 687 s each on 16 vCPUs (AMD EPYC).", "r²SCAN optical spectrum in VASP, 4 runs (100 atoms): 979 to 3,236 s each on 16 vCPUs (AMD EPYC, Intel Xeon)."]}